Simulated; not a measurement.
{"formula": "Bi2Se3", "space_group": "C2/m", "property": "relaxed structure and formation energy", "method": {"name": "r²SCAN+rVV10", "program": "dft", "known_error": "On crystals of molecules or chains in our tests, it missed measured formation enthalpies by 0.07 eV per atom and volumes by 3% on average."}, "notes": ["The values with spin–orbit coupling rest on a further run, with no atom moved. All the others leave it out. In our tests on four compounds of Pb, formation energies lay 0.12 eV per atom below measured enthalpies on average without the coupling, and 0.03 below with it.", "The hull is built from a list of measured and predicted phases of these elements, in the same method. Most of those were relaxed by a learned potential and then loosely by DFT, which in a few left the potential's cell as it was.", "Without spin–orbit coupling, which lowers free atoms of Tl, Pb, Bi and Po, the cohesive energy is too high.", "A label such as Bi1 counts that element's sites, in the structure's order.", "The formation energy is relative to rhombohedral Bi and trigonal Se.", "Its two gaps alone don't show whether spin–orbit coupling has inverted the bands.", "Without spin–orbit coupling, the gap in r²SCAN+rVV10 of a compound of Pb, Bi or Po can be far wider than the real one, as it is in PbTe and Bi₂Te₃.", "With spin–orbit coupling a gap in r²SCAN+rVV10 is usually too narrow, unless the bands are inverted, so it needn't be nearer the real one than the gap without."], "caution": "Some of these results are doubtful; see the notes after them.", "values": {"formation_energy_eV_per_atom": -0.377, "energy_above_hull_meV_per_atom": 61, "cohesive_energy_eV_per_atom": 3.02, "band_gap_eV": 0.6, "gap_is_direct": false, "least_direct_gap_eV": 0.64, "density_g_per_cm3": 7.56, "volume_Å3_per_atom": 28.78, "magnetic_order": "none", "formation_energy_with_spin_orbit_eV_per_atom": -0.287, "band_gap_with_spin_orbit_eV": 0.37, "least_direct_gap_with_spin_orbit_eV": 0.4, "dimensions_of_bonding": 1, "is_polar": false, "nearest_neighbours_Å": {"Bi–Se": 2.73}, "neighbours": {"Bi1": "5 Se (1 at 2.74, 2 at 2.76 and 2 at 3.25 Å) [2 more Se at 3.84 Å]", "Bi2": "5 Se (1 at 2.73, 2 at 2.87 and 2 at 3.07 Å) [BiSe₅ square pyramid; 2 more Se at 3.60 Å]", "Se1": "3 Bi (1 at 2.74 and 2 at 2.87 Å)", "Se2": "5 Bi (1 at 2.73, 2 at 3.07 and 2 at 3.25 Å)", "Se3": "2 Bi at 2.76 Å (94° apart)"}, "shortest_distances_of_other_pairs_Å": {"Bi–Bi": 3.81}, "lowest_mixture_of_other_formulas": [{"formula": "BiSe2", "space_group": "C2/m", "share_of_atoms": 0.514, "formation_energy_eV_per_atom": -0.35, "structure_is_from": "the Materials Project"}, {"formula": "Bi8Se9", "space_group": "R-3m", "share_of_atoms": 0.486, "formation_energy_eV_per_atom": -0.383, "structure_is_from": "the Materials Project"}], "energy_above_that_mixture_meV_per_atom": -11}, "measured": ["Measured on Bi2Se3 (phase not stated): band gap 0.3 eV (bulk, approximate).", "Measured on Bi2Se3 (tetradymite, R-3m): band gap 0.27 eV (298 K).", "Measured on Bi2Se3 (R-3m): band gap 0.3 eV (298 K).", "Measured on Bi2Se3 (R-3m): cohesive energy 2.62 eV per atom (heats of formation).", "Measured on Bi2Se3 (R-3m): density 7.7 g/cm³ (293 K).", "Measured on Bi2Se3 (tetradymite, R-3m): density 7.51 g/cm³.", "Measured on Bi2Se3 (R-3m): density 7500 kg/m³.", "Measured on Bi2Se3 (R-3m): formation enthalpy -145.5 kJ/mol (298.15 K).", "Measured on Bi2Se3 (R-3m): formation enthalpy -140.2 kJ/mol, or -0.2906 eV/atom.", "Measured on Bi2Se3 (R-3m): formation enthalpy -139.6 kJ/mol (powder, 298 K, EMF of concentration cells).", "Measured on Bi2Se3 (R-3m): volume 28.38 Å³/atom (diffraction)."], "structure": {"cell": {"a": 14.923, "b": 4.044, "c": 9.558, "beta": 93.79}, "sites": [["Bi", "4i", 0.0216, 0, 0.2916], ["Bi", "4i", 0.2331, 0, 0.6989], ["Se", "4i", 0.1705, 0, 0.1391], ["Se", "4i", 0.3597, 0, 0.5049], ["Se", "4i", 0.4323, 0, 0.1439]], "relaxed_in": "r²SCAN+rVV10", "before_relaxation": {"source": "a calculated one from the Materials Cloud three-dimensional crystals database, as copied in the data set Massive Atomic Diversity", "space_group": "C2/m", "cell": {"a": 14.731, "b": 4.025, "c": 9.178, "beta": 93.32}, "sites": [["Bi", "4i", 0.0246, 0, 0.2926], ["Bi", "4i", 0.228, 0, 0.7088], ["Se", "4i", 0.1728, 0, 0.1249], ["Se", "4i", 0.3603, 0, 0.5058], ["Se", "4i", 0.4316, 0, 0.1363]]}}, "notes_on_the_results": {"notes": ["DFT reaches this structure both by itself and after a learned potential has taken the relaxation's first steps. No distortion of lower symmetry was looked for, except any that an order of spins or orbitals brings, so the crystal may be unstable against one.", "With a gap as narrow as this crystal's, r²SCAN+rVV10 can put the wrong valley lowest, as it does in Ge.", "In a separate calculation of its elastic constants at 0 K, a strain lowered the structure's energy, so it came out mechanically unstable. These values are for it undistorted.", "The strongest bonds, judged by their lengths, form chains, and the shortest contact between those is Se–Se at 3.52 Å.", "The crystal lies 61 meV per atom above another structure of this formula, a measured one (COD 9011965) in space group R-3m. That structure has a formation energy of −0.439 eV per atom and 29.1 Å³ per atom, and is listed with 5 atoms in its primitive cell. On its own mesh of k-points, that structure's gap is 0.6 eV in r²SCAN+rVV10 (a full calculation, which looks between those k-points, may find it up to 1 eV narrower, or closed).", "No moments survive from a start with parallel spins.", "The band gap is indirect, from a point near k = (0.43, 0, −0.07) to a point near k = (0.07, 0, 0.17). At their nearest, the two edges' k-points lie 0.21 Å⁻¹ apart. The least direct gap lies at a point near k = (0.05, 0, 0.14). Here k is in the reciprocal axes of the conventional cell."]}, "run_times": {"relaxation_and_ground_state": ["r²SCAN+rVV10 single point, 3 runs (10 atoms): from 13 s (48 k-points) to 83 s (36 k-points, spin-polarised) on 4 vCPUs, summing to 2.9 min.", "r²SCAN+rVV10 relaxation, 4 runs (10 atoms): from 14 s (144 k-points, 2 steps) to 81 s (81 k-points, 14 steps) on 16 vCPUs (AMD EPYC), summing to 2.4 min.", "r²SCAN+rVV10 single point with band energies, 3 runs (10 atoms, 96 k-points): from 7 s (bands at 34 k-points) to 11 s (bands at 140 k-points) on 16 vCPUs (AMD EPYC), summing to 25 s.", "r²SCAN+rVV10 single point with band energies, 2 runs (10 atoms, 96 k-points, bands at 10 k-points): 20 to 49 s each on 4 vCPUs.", "r²SCAN+rVV10+SOC single point with band energies, 2 runs (10 atoms, 48 k-points): 42 s (bands at 13 k-points) and 6.4 min (with a search for the band edges) on 16 vCPUs (AMD EPYC).", "Together these used 2.9 vCPU-hours."]}}